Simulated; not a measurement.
{"formula": "SrCu2GeS4", "space_group": "P3_221", "property": "point defect", "of": {"defect": "interstitial H"}, "method": {"name": "HSE06 supercell at one k-point, with the atoms held where r²SCAN left them after a search in PBEsol, and corrected for its size", "program": "VASP 6.6.1, with our DFT code for the band gap and the permittivities, and pydefect 0.10.1 for the correction", "known_error": "Hydrogen's levels were 0.09 eV from measured ones on average in eight semiconductors."}, "notes": ["Charges from +1 to −1 were calculated, in a supercell of 72 atoms whose images lie 10.6 Å apart. There, at one mean-value k-point, away from Γ, VASP relaxed twelve defect structures with PBEsol, and then, with r²SCAN, the best at each charge that the defect held. A relaxation stops, often at its first step in the second functional, once it is predicted to gain under 4 meV more in the first or 8 meV in the second, and that gain is counted. One that runs out of steps may have up to 50 meV left. The size correction (after Kumagai and Oba) uses a static permittivity of 10.7 to 11.0 by axis.", "Only its likeliest places were calculated, so a lower one may have been missed. Only the nearest neighbours are listed, so longer bonds may be left out.", "The remaining notes are on the crystal's structure and ground state.", "r²SCAN puts Cu's and Ag's filled d levels too high, so such a compound's gap is typically 0.6 to 1.1 eV too narrow, and can close."], "structure": {"cell": {"a": 6.138, "c": 15.208}, "sites": [["Sr", "3a", 0.4454, 0, "2/3"], ["Cu", "6c", 0.0752, 0.4237, 0.5782], ["Ge", "3b", 0.2854, 0, "1/6"], ["S", "6c", 0.0371, 0.5277, 0.948], ["S", "6c", 0.1022, 0.7674, 0.5022]], "relaxed_in": "r²SCAN", "starting_structure": "a measured one from the Crystallography Open Database"}, "values": {"host_band_gap_eV": 2.39, "stable_charges": [1, -1], "transition_levels": [{"charges": "+1/-1", "above_valence_band_eV": 0.93, "below_conduction_band_eV": 1.46}]}, "ground_state": {"method": "r²SCAN", "program": "our DFT code", "energy_above_hull_meV_per_atom": 0, "magnetic_order": "none"}, "notes_on_the_results": {"notes": ["VASP then ran HSE06 on four of the defect's structures and on the perfect cell, with the atoms held. Those are the states that were stable in r²SCAN or might become so, and the hybrid hasn't tested any other charge. The valence-band top is the perfect cell's highest level, moved by r²SCAN's step from its k-point to the true top, and the gap of 2.4 eV is HSE06's by our DFT code.", "As the Fermi level rises through the gap, the defect's charge goes from +1 to −1. (+1/−1) lies 0.93 eV above the valence-band top and 1.46 eV below the conduction-band bottom. It takes more than one electron at once (negative U), and there the charge 0 lies 0.16 eV higher.", "Counting from the valence-band top, the study from r²SCAN's energies, in the same gap, has (+1/0) at 0.86 eV; (0/−1) at 0.86 eV.", "At a charge of +1, it has 1 S at 1.38 Å. At a charge of −1, it has 1 Cu at 1.58 Å, and one Cu atom has moved 1.2 Å towards it.", "The remaining notes are on the crystal's structure and ground state.", "The crystal's relaxation began in space group P3_2 with 24 atoms in the primitive cell, and ended within 0.03 Å of the higher symmetry of space group P3_221.", "An estimate puts this formula's other structure higher. It rests on a stored DFT result in ABINIT's r²SCAN, shifted by a fit to the scale of our DFT code's r²SCAN. Only the shift depends on a structure that a learned potential relaxed."]}, "run_times": {"this_property": ["Our DFT code, r²SCAN single point, 2 runs (24 atoms): 23 s (72 k-points) and 28 s (32 k-points) on 4 vCPUs.", "Our DFT code, HSE06 single point with band energies (24 atoms, 32 k-points, bands at 4 k-points): 4.4 min on 16 vCPUs (AMD EPYC).", "Our DFT code, r²SCAN single point with band energies (24 atoms, 50 k-points, bands at 4 k-points): 16 s on 16 vCPUs (AMD EPYC).", "Our DFT code, r²SCAN DFPT Γ-point phonons, permittivity and Born charges with their ground state (24 atoms, 36 k-points, further k-points of its own for the field's response): 4.0 min on 16 vCPUs (Intel Xeon).", "pydefect, finite-size charge corrections, 19 runs: 2 to 4 s each on 4 vCPUs, summing to 54 s.", "Its runs, timed or not, include those on the perfect crystal, and the semilocal search for the defect's structures."]}}